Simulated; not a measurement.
{"formula": "CsCl", "space_group": "Pm-3m", "property": "the elastic constants, and the bulk, shear and Young's moduli", "method": {"name": "small strains, starting from the crystal as relaxed in BEEF-vdW", "program": "VASP 6.6.1", "run_in": "BEEF-vdW", "as_run": ["VASP strained the relaxed crystal, in BEEF-vdW."], "in_general": "The cell is strained slightly along each independent direction, its atoms are relaxed, and the elastic constants are read from the stresses, in the ground state's own method and magnetic order. The moduli are Hill's means for a dense polycrystal at 0 K. They say how a perfect crystal gives at first, and nothing of when it yields or breaks. Our DFT code, VASP or ABINIT gives the forces and stresses, and our own scripts fit the constants to them. Outside our DFT code they also relax the atoms, and they correct VASP's stress for its cutoff."}, "notes": ["VASP strained the relaxed crystal, in BEEF-vdW."], "caution": "Some of these results are doubtful; see the notes after them.", "structure": {"cell": {"a": 4.276}, "sites": [["Cs", "1a", 0, 0, 0], ["Cl", "1b", 0.5, 0.5, 0.5]], "relaxed_in": "BEEF-vdW", "starting_structure": "a measured one from the Crystallography Open Database"}, "values": {"bulk_modulus_in_GPa": 13, "shear_modulus_in_GPa": 7, "Young's_modulus_in_GPa": 17}, "notes_on_the_results": {"notes": ["Elastic constants in GPa (atoms relaxed under strains of about 1%): C₁₁ = 30.8, C₁₂ = 3.8, C₄₄ = 4.0.", "A polycrystal, by Hill's mean: bulk modulus 12.8 GPa, shear modulus 6.7 GPa, Young's modulus 17.1 GPa, Poisson's ratio 0.28. The crystal is so anisotropic that the mean is only a rough guide, since Reuss's and Voigt's bounds put the shear modulus between 5.6 and 7.8 GPa."]}, "run_times": {"this_calculation": ["The learned potential PET-OMat, finite-difference Hessian to precondition DFT's relaxation, 2 runs (2 atoms): 1 s each on 4 vCPUs (AMD EPYC).", "VASP, BEEF-vdW relaxation in a fixed cell for the elastic constants, 2 runs (2 atoms, 256 k-points, 1 step): 16 to 28 s each on 16 vCPUs (AMD EPYC).", "Together these used 12 vCPU-minutes."]}}